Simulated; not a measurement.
{"formula": "CrSnSeF2", "space_group": "P4/mmm", "property": "band gap", "method": {"name": "HSE06, without phonons or spin–orbit coupling", "program": "dft", "known_error": "In our tests HSE06 left no gap in two magnets that are measured to have one of about 1 eV or more."}, "notes": ["The calculation keeps the crystal's symmetry, so it could miss a gap that needs orbitals or charges to order, or atoms to pair.", "The remaining notes are on the crystal's structure and ground state.", "Without a U, r²SCAN can turn an insulating oxide or halide with moments into a metal.", "r²SCAN can give a metal moments that are too large, or that the real one lacks, and can choose the wrong order."], "caution": "The crystal's structure or ground state is in some doubt; see the notes after the results.", "values": {"band_gap_eV": 0.0}, "structure": {"cell": {"a": 4.074, "c": 5.457}, "sites": [["Cr", "1a", 0, 0, 0], ["Sn", "1d", 0.5, 0.5, 0.5], ["Se", "1b", 0, 0, 0.5], ["F", "2f", 0, 0.5, 0]], "relaxed_in": "r²SCAN", "starting_structure": "a calculated one from the Alexandria database"}, "ground_state": {"method": "r²SCAN", "program": "dft", "energy_above_hull_meV_per_atom": 237, "band_gap_eV": 0.0, "band_gap_with_spin_orbit_eV": 0.0, "magnetic_order": "ferromagnetic"}, "notes_on_the_results": {"notes": ["It isn't counted as a half-metal in HSE06: the minority spin has a gap of 0.40 eV, but the Fermi level lies at or beyond its upper edge.", "The remaining notes are on the crystal's structure and ground state.", "The Cr ions lie on a symmetry axis and, by a rough count from the net moment, may have their d level partly filled, and no run started from a Jahn–Teller distortion that alternates from ion to ion. So r²SCAN could have missed a gap that needs such a distortion, or an order of the orbitals or charges."]}, "run_times": {"this_property": ["HSE06 single point with band energies, 2 runs (5 atoms, 245 k-points, bands at 9 k-points, spin-polarised): 25 to 30 s each on 16 vCPUs (AMD EPYC).", "PBEsol+U single point, 2 runs (5 atoms, 32 k-points, spin-polarised): 6 to 7 s each on 4 vCPUs (AMD EPYC).", "PBEsol+U search for the lowest filling of the orbitals (5 atoms, 32 k-points, spin-polarised, light settings): 5 s on 4 vCPUs (AMD EPYC).", "Together these used 16 vCPU-minutes."]}}